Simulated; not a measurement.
{"material": "amorphous Hf₈₀Y₁₂Sr₈ oxynitride with 6% N", "nominal_atomic_percent": {"Hf": 28.51, "N": 3.86, "O": 60.5, "Sr": 2.85, "Y": 4.28}, "how_its_cells_were_made": "The learned potential PET-MAD-S 1.6 cooled 6 melts of about 100 atoms (starting temperature 4400 to 4500 K) at 97 to 99 K/ps, with its pressure corrected to DFT's, to 45% of their starting temperature, and then to 300 K in a few ps. VASP, in r²SCAN+rVV10 without spin, then relaxed each glass's atoms and volume at 0 K. Springs kept the hot anions from pairing. So fast a quench leaves more disorder than a real glass has, and the composition may really crystallise or unmix.", "cell": "Number 2 of 6. One cell's values scatter about the glass's.", "atoms_in_the_cell": {"Hf": 29, "N": 4, "O": 61, "Sr": 3, "Y": 4}, "structure": {"method": "A learned potential's quench, last relaxed in r²SCAN+rVV10 by our DFT code.", "cubic_cell_side_angstrom": 11.027, "positions_angstrom": {"Hf": [[1.56, 6.41, 8.08], [6.39, 9.08, 10.96], [1.66, 6.46, 3.56], [5.52, 6.52, 8.99], [4.55, 3.97, 7.15], [0.72, 5.38, 0.02], [4.41, 1.02, 9.04], [4.24, 2.59, 3.57], [3.64, 7.4, 6.01], [1.89, 2.83, 9.53], [8.27, 6.47, 10.21], [6.73, 0.81, 2.91], [9.9, 4.92, 7.86], [5.17, 0.03, 6.1], [9.12, 3.32, 0.57], [6.99, 1.08, 10.87], [5.41, 6.2, 2.9], [7.51, 3.77, 3.33], [3.21, 7.64, 0.43], [1.82, 3.84, 5.85], [2.09, 10.1, 7.8], [7.28, 6.01, 6.24], [1.97, 0.38, 4.35], [10.58, 7.45, 5.86], [0.38, 8.55, 10.37], [9.97, 0.52, 9.79], [7.8, 9.21, 4.44], [4.53, 9.07, 3.43], [9.72, 10.73, 2.18]], "N": [[8.56, 2.03, 10.05], [3.81, 7.05, 3.87], [10.75, 7.3, 7.99], [1.8, 6.97, 10.05]], "O": [[4.69, 9.05, 1.39], [0.96, 2.19, 5.14], [0.27, 1.94, 10.12], [6.01, 10.38, 4.14], [1.71, 6.61, 1.6], [2.78, 9.98, 3.21], [4.22, 10.44, 7.75], [4.32, 4.93, 8.94], [9.1, 8.87, 2.93], [7.77, 10.44, 9.85], [9.55, 9.18, 5.73], [10.73, 6.83, 3.79], [4.95, 1.24, 2.14], [2.75, 8.13, 7.7], [6.54, 4.13, 6.88], [2.42, 1.94, 2.88], [7.36, 2.39, 1.54], [9.93, 1.65, 1.5], [9.25, 3.14, 3.86], [6.45, 7.94, 3.37], [0.48, 5.1, 6.57], [7.11, 10.98, 6.6], [8.06, 5.93, 8.19], [4.54, 6.26, 1.16], [9.32, 3.2, 7.24], [7.0, 5.48, 4.26], [7.34, 10.63, 1.36], [5.26, 10.86, 10.43], [5.15, 1.85, 7.23], [2.99, 5.53, 6.7], [9.53, 4.79, 10.09], [0.4, 9.95, 8.94], [8.47, 0.15, 3.82], [0.77, 4.65, 9.03], [7.14, 8.02, 9.24], [10.23, 10.08, 0.3], [10.71, 4.36, 1.47], [5.34, 6.57, 6.94], [1.93, 9.23, 0.36], [4.7, 7.97, 10.05], [2.17, 4.1, 0.11], [5.98, 2.27, 9.6], [6.35, 2.29, 4.23], [3.88, 0.99, 4.89], [1.38, 10.61, 6.09], [6.58, 5.49, 10.32], [9.36, 0.38, 7.92], [1.59, 4.56, 3.91], [2.36, 0.75, 8.83], [7.58, 7.66, 0.74], [8.1, 4.89, 1.68], [5.24, 4.16, 2.71], [4.3, 9.23, 5.52], [10.17, 7.09, 0.21], [9.24, 5.96, 5.96], [3.51, 2.09, 10.49], [7.31, 8.07, 6.06], [1.59, 7.46, 5.44], [0.2, 0.24, 3.35], [2.65, 3.07, 7.61], [3.86, 3.69, 5.25]], "Sr": [[3.06, 0.23, 1.01], [4.8, 3.99, 0.21], [9.92, 1.01, 5.68]], "Y": [[9.2, 6.82, 2.21], [8.24, 9.45, 7.74], [7.53, 2.18, 7.86], [0.28, 2.83, 2.97]]}}, "density": {"method": "The volume that VASP's r²SCAN+rVV10 gave after the learned potential's quench.", "known_error": "It was 4% from the measured density (root mean square) in 45 oxide glasses and dense films.", "g_per_cm3": 8.45}, "thermal_conductivity": {"method": "Calculated by the harmonic theory of Allen and Feldman, in r²SCAN+rVV10 without spin, by our plane-wave PAW DFT code. That relaxed the cell's atoms again at its volume, to 0.003 eV/Å, and found its force constants by perturbation theory, at 500 eV and Γ. They were interpolated to 4×4×4 wavevectors, with the long-ranged forces of the Born charges. A mode's diffusivity sums its couplings to the others by the heat flux, and we gave that sum's delta function a Gaussian's standard deviation of 1.1 meV, which is four spacings of the lower half of the modes. The modes have Bose–Einstein statistics, and the structure is frozen at every temperature. Anharmonicity, the long free paths of sound waves, any electrons' heat and a film's interfaces are left out.", "known_error": "It usually reads low, and it failed its check on films. For about 55 bulk oxide glasses at room temperature, it gave a median 0.8 of the measured value, and 0.65 to 1.1 for eight in ten. About a quarter of those were measured as diffusivities, which we multiplied by our own heat capacities. For 19 oxide and nitride films the median was 0.8 too, but that range was 0.5 to 1.6, and it predicted the changes between one laboratory's films no better than assuming none. In–Zn and In–Ga–Zn oxides read 0.45 to 0.75, and no oxide of Hf or Zr could be checked. Other temperatures are nearly unchecked, and the cold values can be much lower still, as Si₃N₄'s was at 100 K.", "cautions": ["Some of these results are doubtful; see the notes after them."], "at_300_k_w_per_m_k": 0.791, "along_x_y_and_z_at_300_k_w_per_m_k": [0.802, 0.782, 0.789], "by_temperature_w_per_m_k": {"100 K": 0.411, "150 K": 0.553, "200 K": 0.659, "250 K": 0.736, "300 K": 0.791, "400 K": 0.859, "500 K": 0.898, "600 K": 0.92}, "notes_on_the_results": {"cautions": ["In this cell, some interpolated modes away from Γ are imaginary, and are left out."]}}, "dielectric_response": {"method": "Perturbation theory in r²SCAN+rVV10 by our DFT code, on a shifted 2×2×2 mesh, with the ions' part from the harmonic modes at Γ. One soft mode can dominate that part in a cell.", "known_error": "These weren't themselves checked against measurements. In 356 oxide cells both constants were a median 2% above those of a method in VASP, whose static constant erred by about 25% against measured oxides. That one was 1.6 to 1.8 times too high for five of nine films with much La or Zr, and only 0.4 to 0.6 of the four highest measured constants, those of Nb₂O₅, SrTa₂O₆, LaLuO₃ and a bismuth borate.", "electronic_dielectric_constant": 4.3, "static_dielectric_constant": 20.5, "mean_born_charges_e": {"Hf": 4.81, "N": -3.01, "O": -2.48, "Sr": 2.7, "Y": 3.96}}, "run_times": ["r²SCAN+rVV10 relaxation, perturbation theory with a field and Allen–Feldman sums in our DFT code (101 atoms): 1,214 s on 16 vCPUs (Intel Xeon)."]}